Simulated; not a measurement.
{"formula": "Gd2WO6", "space_group": "P2_12_12_1", "property": "infrared spectrum", "method": {"name": "r²SCAN, from the harmonic vibrations at Γ and the Born charges, with those charges from Berry phases, and with the electronic permittivity in HSE06", "program": "dft", "known_error": "In our tests of r²SCAN on 200 measured infrared and Raman lines of 41 crystals, half of the frequencies were within 1.6% and nine in ten within 7%, soft ones worst, but no intensity was compared with a measurement; none of those tests was on a magnet."}, "notes": ["By symmetry, the optical modes are 27A, seen in Raman spectra alone; and 26B1 + 26B2 + 26B3, seen in both Raman and infrared spectra.", "The lines are at their harmonic, transverse frequencies. Stability away from Γ wasn't calculated. Intensities are areas, averaged over directions and for a mole of the formula as it's written. A relative one has the largest as 100, and is null where symmetry forbids the line. Brackets give the direction of the field that is absorbed. Only the main shares of the kinetic energy are given. A line with no motion named may still stretch bonds.", "The values leave out spin–orbit coupling.", "The remaining notes are on the crystal's structure and ground state.", "A real form can lie above another if it is made at high pressure or temperature. DFT can also misrank two forms, as r²SCAN puts rutile above anatase, and hcp Co above bcc.", "In a wide-gap oxide of Ti, V, Nb, Ta, Mo or W, the gap in r²SCAN is typically 0 to 15% below the measured edge of absorption, by our tests.", "r²SCAN can choose the wrong magnetic order, or give one to a crystal that really has none."], "caution": "Some of these results are doubtful; see the notes after them.", "structure": {"cell": {"a": 5.285, "b": 9.15, "c": 10.016}, "sites": [["Gd", "4a", 0.0218, 0.1037, 0.4648], ["Gd", "4a", 0.0342, 0.2194, 0.8712], ["W", "4a", 0.0405, 0.4954, 0.3482], ["O", "4a", 0.077, 0.8464, 0.0288], ["O", "4a", 0.173, 0.9518, 0.2924], ["O", "4a", 0.1872, 0.6364, 0.8201], ["O", "4a", 0.1897, 0.6383, 0.2379], ["O", "4a", 0.226, 0.112, 0.0668], ["O", "4a", 0.2495, 0.5898, 0.492]], "relaxed_in": "r²SCAN", "starting_structure": "a calculated one from the Materials Project"}, "values": {"infrared_active_lines": 78, "strongest_line_cm-1": 346, "its_intensity_km_per_mol": 1172, "total_intensity_km_per_mol": 10028, "highest_polar_longitudinal_frequency_cm-1": 839, "lines": [{"frequency_cm-1": 62, "symmetry": "A", "relative_intensity": null, "raman_active": true, "kinetic_energy": "Gd 49%, W 37%"}, {"frequency_cm-1": 65, "symmetry": "B1 (∥ c)", "relative_intensity": 0, "raman_active": true, "kinetic_energy": "Gd 60%, W 33%"}, {"frequency_cm-1": 73, "symmetry": "A", "relative_intensity": null, "raman_active": true, "kinetic_energy": "Gd 59%, W 31%"}, {"frequency_cm-1": 75, "symmetry": "B1 (∥ c)", "relative_intensity": 0, "raman_active": true, "kinetic_energy": "Gd 45%, W 45%"}, {"frequency_cm-1": 77, "symmetry": "B2 (∥ b)", "relative_intensity": 0, "raman_active": true, "kinetic_energy": "Gd 43%, W 37%, O 19%"}, {"frequency_cm-1": 86, "symmetry": "A", "relative_intensity": null, "raman_active": true, "kinetic_energy": "Gd 61%, W 32%"}, {"frequency_cm-1": 89, "symmetry": "B1 (∥ c)", "relative_intensity": 2, "raman_active": true, "kinetic_energy": "Gd 74%"}, {"frequency_cm-1": 93, "symmetry": "B3 (∥ a)", "relative_intensity": 0, "raman_active": true, "kinetic_energy": "Gd 74%, O 17%"}, {"frequency_cm-1": 95, "symmetry": "B2 (∥ b)", "relative_intensity": 0, "raman_active": true, "kinetic_energy": "Gd 71%, W 23%"}, {"frequency_cm-1": 97, "symmetry": "B2 (∥ b)", "relative_intensity": 2, "raman_active": true, "kinetic_energy": "Gd 82%"}, {"frequency_cm-1": 98, "symmetry": "A", "relative_intensity": null, "raman_active": true, "kinetic_energy": "Gd 81%"}, {"frequency_cm-1": 102, "symmetry": "B3 (∥ a)", "relative_intensity": 0, "raman_active": true, "kinetic_energy": "Gd 89%"}, {"frequency_cm-1": 104, "symmetry": "A", "relative_intensity": null, "raman_active": true, "kinetic_energy": "Gd 91%"}, {"frequency_cm-1": 113, "symmetry": "B3 (∥ a)", "relative_intensity": 0, "raman_active": true, "kinetic_energy": "Gd 73%, W 21%"}, {"frequency_cm-1": 115, "symmetry": "B3 (∥ a)", "relative_intensity": 3, "raman_active": true, "kinetic_energy": "Gd 65%, W 21%"}, {"frequency_cm-1": 122, "symmetry": "B1 (∥ c)", "relative_intensity": 0, "raman_active": true, "kinetic_energy": "Gd 86%"}, {"frequency_cm-1": 132, "symmetry": "A", "relative_intensity": null, "raman_active": true, "kinetic_energy": "Gd 85%"}, {"frequency_cm-1": 133, "symmetry": "B2 (∥ b)", "relative_intensity": 3, "raman_active": true, "kinetic_energy": "Gd 77%"}, {"frequency_cm-1": 136, "symmetry": "B3 (∥ a)", "relative_intensity": 4, "raman_active": true, "kinetic_energy": "W 48%, O 42%"}, {"frequency_cm-1": 136, "symmetry": "A", "relative_intensity": null, "raman_active": true, "kinetic_energy": "O 48%, Gd 30%, W 23%"}, {"frequency_cm-1": 145, "symmetry": "B1 (∥ c)", "relative_intensity": 0, "raman_active": true, "kinetic_energy": "Gd 44%, O 34%, W 23%"}, {"frequency_cm-1": 152, "symmetry": "B2 (∥ b)", "relative_intensity": 12, "raman_active": true, "kinetic_energy": "Gd 43%, W 31%, O 26%"}, {"frequency_cm-1": 153, "symmetry": "B1 (∥ c)", "relative_intensity": 2, "raman_active": true, "kinetic_energy": "O 52%, Gd 37%"}, {"frequency_cm-1": 155, "symmetry": "B3 (∥ a)", "relative_intensity": 1, "raman_active": true, "kinetic_energy": "Gd 74%"}, {"frequency_cm-1": 162, "symmetry": "A", "relative_intensity": null, "raman_active": true, "kinetic_energy": "O 56%, Gd 29%"}, {"frequency_cm-1": 163, "symmetry": "B3 (∥ a)", "relative_intensity": 0, "raman_active": true, "kinetic_energy": "O 45%, W 33%, Gd 22%"}, {"frequency_cm-1": 165, "symmetry": "B2 (∥ b)", "relative_intensity": 0, "raman_active": true, "kinetic_energy": "Gd 78%"}, {"frequency_cm-1": 167, "symmetry": "B1 (∥ c)", "relative_intensity": 0, "raman_active": true, "kinetic_energy": "O 63%, Gd 25%"}, {"frequency_cm-1": 167, "symmetry": "B3 (∥ a)", "relative_intensity": 18, "raman_active": true, "kinetic_energy": "Gd 58%, W 24%, O 18%"}, {"frequency_cm-1": 169, "symmetry": "B2 (∥ b)", "relative_intensity": 0, "raman_active": true, "kinetic_energy": "Gd 55%, W 25%, O 20%"}, {"frequency_cm-1": 175, "symmetry": "A", "relative_intensity": null, "raman_active": true, "kinetic_energy": "O 41%, Gd 35%, W 23%"}, {"frequency_cm-1": 178, "symmetry": "B1 (∥ c)", "relative_intensity": 18, "raman_active": true, "kinetic_energy": "Gd 57%, W 25%, O 18%"}, {"frequency_cm-1": 183, "symmetry": "B2 (∥ b)", "relative_intensity": 12, "raman_active": true, "kinetic_energy": "Gd 48%, W 28%, O 23%"}, {"frequency_cm-1": 183, "symmetry": "B1 (∥ c)", "relative_intensity": 3, "raman_active": true, "kinetic_energy": "Gd 73%, O 20%"}, {"frequency_cm-1": 186, "symmetry": "B2 (∥ b)", "relative_intensity": 0, "raman_active": true, "kinetic_energy": "O 72%, Gd 20%"}, {"frequency_cm-1": 194, "symmetry": "A", "relative_intensity": null, "raman_active": true, "kinetic_energy": "O 42%, Gd 33%, W 24%"}, {"frequency_cm-1": 200, "symmetry": "B3 (∥ a)", "relative_intensity": 2, "raman_active": true, "kinetic_energy": "Gd 55%, W 25%, O 20%"}, {"frequency_cm-1": 217, "symmetry": "B3 (∥ a)", "relative_intensity": 3, "raman_active": true, "kinetic_energy": "O 87%"}, {"frequency_cm-1": 226, "symmetry": "A", "relative_intensity": null, "raman_active": true, "kinetic_energy": "O 74%, Gd 15%"}, {"frequency_cm-1": 237, "symmetry": "A", "relative_intensity": null, "raman_active": true, "kinetic_energy": "O 63%, W 23%"}, {"frequency_cm-1": 237, "symmetry": "B1 (∥ c)", "relative_intensity": 0, "raman_active": true, "kinetic_energy": "O 79%"}, {"frequency_cm-1": 243, "symmetry": "B2 (∥ b)", "relative_intensity": 7, "raman_active": true, "kinetic_energy": "O 78%"}, {"frequency_cm-1": 250, "symmetry": "B3 (∥ a)", "relative_intensity": 6, "raman_active": true, "kinetic_energy": "O 82%"}, {"frequency_cm-1": 252, "symmetry": "B2 (∥ b)", "relative_intensity": 0, "raman_active": true, "kinetic_energy": "O 72%, W 22%"}, {"frequency_cm-1": 254, "symmetry": "B1 (∥ c)", "relative_intensity": 3, "raman_active": true, "kinetic_energy": "O 74%, W 15%", "motion": "turns WO₆ groups"}, {"frequency_cm-1": 278, "symmetry": "B2 (∥ b)", "relative_intensity": 6, "raman_active": true, "kinetic_energy": "O 83%", "motion": "bends WO₆ groups"}, {"frequency_cm-1": 278, "symmetry": "A", "relative_intensity": null, "raman_active": true, "kinetic_energy": "O 89%", "motion": "bends WO₆ groups"}, {"frequency_cm-1": 280, "symmetry": "B3 (∥ a)", "relative_intensity": 34, "raman_active": true, "kinetic_energy": "O 86%", "motion": "bends WO₆ groups"}, {"frequency_cm-1": 280, "symmetry": "B1 (∥ c)", "relative_intensity": 2, "raman_active": true, "kinetic_energy": "O 68%, W 22%", "motion": "bends WO₆ groups"}, {"frequency_cm-1": 289, "symmetry": "A", "relative_intensity": null, "raman_active": true, "kinetic_energy": "O 91%", "motion": "bends WO₆ groups"}, {"frequency_cm-1": 293, "symmetry": "B1 (∥ c)", "relative_intensity": 0, "raman_active": true, "kinetic_energy": "O 96%", "motion": "bends WO₆ groups"}, {"frequency_cm-1": 295, "symmetry": "B3 (∥ a)", "relative_intensity": 36, "raman_active": true, "kinetic_energy": "O 88%", "motion": "bends WO₆ groups"}, {"frequency_cm-1": 296, "symmetry": "B2 (∥ b)", "relative_intensity": 12, "raman_active": true, "kinetic_energy": "O 97%", "motion": "bends WO₆ groups"}, {"frequency_cm-1": 315, "symmetry": "B2 (∥ b)", "relative_intensity": 0, "raman_active": true, "kinetic_energy": "O 99%", "motion": "bends WO₆ groups"}, {"frequency_cm-1": 318, "symmetry": "B1 (∥ c)", "relative_intensity": 34, "raman_active": true, "kinetic_energy": "O 95%", "motion": "bends WO₆ groups"}, {"frequency_cm-1": 320, "symmetry": "B3 (∥ a)", "relative_intensity": 3, "raman_active": true, "kinetic_energy": "O 99%", "motion": "bends WO₆ groups"}, {"frequency_cm-1": 327, "symmetry": "A", "relative_intensity": null, "raman_active": true, "kinetic_energy": "O 98%", "motion": "bends WO₆ groups"}, {"frequency_cm-1": 338, "symmetry": "B2 (∥ b)", "relative_intensity": 44, "raman_active": true, "kinetic_energy": "O 92%", "motion": "bends WO₆ groups"}, {"frequency_cm-1": 346, "symmetry": "B1 (∥ c)", "relative_intensity": 100, "raman_active": true, "kinetic_energy": "O 79%, W 19%", "motion": "bends WO₆ groups"}, {"frequency_cm-1": 348, "symmetry": "B3 (∥ a)", "relative_intensity": 64, "raman_active": true, "kinetic_energy": "O 95%", "motion": "stretches Gd–O"}, {"frequency_cm-1": 351, "symmetry": "A", "relative_intensity": null, "raman_active": true, "kinetic_energy": "O 92%", "motion": "bends WO₆ groups"}, {"frequency_cm-1": 368, "symmetry": "A", "relative_intensity": null, "raman_active": true, "kinetic_energy": "O 89%", "motion": "bends WO₆ groups"}, {"frequency_cm-1": 370, "symmetry": "B1 (∥ c)", "relative_intensity": 12, "raman_active": true, "kinetic_energy": "O 89%", "motion": "bends WO₆ groups"}, {"frequency_cm-1": 371, "symmetry": "B2 (∥ b)", "relative_intensity": 17, "raman_active": true, "kinetic_energy": "O 94%", "motion": "bends WO₆ groups"}, {"frequency_cm-1": 376, "symmetry": "A", "relative_intensity": null, "raman_active": true, "kinetic_energy": "O 87%", "motion": "bends WO₆ groups"}, {"frequency_cm-1": 392, "symmetry": "B3 (∥ a)", "relative_intensity": 2, "raman_active": true, "kinetic_energy": "O 99%", "motion": "bends WO₆ groups"}, {"frequency_cm-1": 419, "symmetry": "B1 (∥ c)", "relative_intensity": 5, "raman_active": true, "kinetic_energy": "O 97%", "motion": "bends WO₆ groups"}, {"frequency_cm-1": 423, "symmetry": "B2 (∥ b)", "relative_intensity": 86, "raman_active": true, "kinetic_energy": "O 93%", "motion": "bends WO₆ groups"}, {"frequency_cm-1": 427, "symmetry": "B3 (∥ a)", "relative_intensity": 29, "raman_active": true, "kinetic_energy": "O 94%", "motion": "bends WO₆ groups"}, {"frequency_cm-1": 437, "symmetry": "B1 (∥ c)", "relative_intensity": 15, "raman_active": true, "kinetic_energy": "O 94%", "motion": "bends WO₆ groups"}, {"frequency_cm-1": 451, "symmetry": "A", "relative_intensity": null, "raman_active": true, "kinetic_energy": "O 98%", "motion": "bends WO₆ groups"}, {"frequency_cm-1": 463, "symmetry": "B2 (∥ b)", "relative_intensity": 2, "raman_active": true, "kinetic_energy": "O 95%", "motion": "bends WO₆ groups"}, {"frequency_cm-1": 465, "symmetry": "B3 (∥ a)", "relative_intensity": 33, "raman_active": true, "kinetic_energy": "O 97%", "motion": "bends WO₆ groups"}, {"frequency_cm-1": 484, "symmetry": "A", "relative_intensity": null, "raman_active": true, "kinetic_energy": "O 97%", "motion": "bends WO₆ groups"}, {"frequency_cm-1": 492, "symmetry": "B2 (∥ b)", "relative_intensity": 4, "raman_active": true, "kinetic_energy": "O 97%", "motion": "bends WO₆ groups"}, {"frequency_cm-1": 497, "symmetry": "B1 (∥ c)", "relative_intensity": 4, "raman_active": true, "kinetic_energy": "O 99%", "motion": "bends WO₆ groups"}, {"frequency_cm-1": 500, "symmetry": "B3 (∥ a)", "relative_intensity": 2, "raman_active": true, "kinetic_energy": "O 98%", "motion": "stretches W–O antisymmetrically"}, {"frequency_cm-1": 512, "symmetry": "A", "relative_intensity": null, "raman_active": true, "kinetic_energy": "O 99%", "motion": "bends WO₆ groups"}, {"frequency_cm-1": 519, "symmetry": "B3 (∥ a)", "relative_intensity": 2, "raman_active": true, "kinetic_energy": "O 100%", "motion": "bends WO₆ groups"}, {"frequency_cm-1": 528, "symmetry": "B3 (∥ a)", "relative_intensity": 0, "raman_active": true, "kinetic_energy": "O 98%", "motion": "bends WO₆ groups"}, {"frequency_cm-1": 529, "symmetry": "B1 (∥ c)", "relative_intensity": 0, "raman_active": true, "kinetic_energy": "O 99%", "motion": "bends WO₆ groups"}, {"frequency_cm-1": 538, "symmetry": "A", "relative_intensity": null, "raman_active": true, "kinetic_energy": "O 99%", "motion": "bends WO₆ groups"}, {"frequency_cm-1": 550, "symmetry": "B2 (∥ b)", "relative_intensity": 34, "raman_active": true, "kinetic_energy": "O 99%", "motion": "stretches W–O antisymmetrically"}, {"frequency_cm-1": 554, "symmetry": "B2 (∥ b)", "relative_intensity": 15, "raman_active": true, "kinetic_energy": "O 97%", "motion": "bends WO₆ groups"}, {"frequency_cm-1": 555, "symmetry": "B1 (∥ c)", "relative_intensity": 14, "raman_active": true, "kinetic_energy": "O 99%", "motion": "stretches W–O antisymmetrically"}, {"frequency_cm-1": 579, "symmetry": "B3 (∥ a)", "relative_intensity": 6, "raman_active": true, "kinetic_energy": "O 100%", "motion": "stretches W–O antisymmetrically"}, {"frequency_cm-1": 580, "symmetry": "A", "relative_intensity": null, "raman_active": true, "kinetic_energy": "O 94%", "motion": "stretches W–O antisymmetrically"}, {"frequency_cm-1": 585, "symmetry": "B2 (∥ b)", "relative_intensity": 10, "raman_active": true, "kinetic_energy": "O 99%", "motion": "stretches Gd–O"}, {"frequency_cm-1": 590, "symmetry": "B1 (∥ c)", "relative_intensity": 0, "raman_active": true, "kinetic_energy": "O 99%", "motion": "stretches Gd–O"}, {"frequency_cm-1": 592, "symmetry": "A", "relative_intensity": null, "raman_active": true, "kinetic_energy": "O 98%", "motion": "stretches W–O antisymmetrically"}, {"frequency_cm-1": 613, "symmetry": "B1 (∥ c)", "relative_intensity": 9, "raman_active": true, "kinetic_energy": "O 97%", "motion": "stretches W–O antisymmetrically"}, {"frequency_cm-1": 615, "symmetry": "B2 (∥ b)", "relative_intensity": 4, "raman_active": true, "kinetic_energy": "O 95%", "motion": "stretches W–O antisymmetrically"}, {"frequency_cm-1": 618, "symmetry": "B3 (∥ a)", "relative_intensity": 49, "raman_active": true, "kinetic_energy": "O 97%", "motion": "stretches W–O antisymmetrically"}, {"frequency_cm-1": 622, "symmetry": "A", "relative_intensity": null, "raman_active": true, "kinetic_energy": "O 97%", "motion": "stretches W–O antisymmetrically"}, {"frequency_cm-1": 628, "symmetry": "B2 (∥ b)", "relative_intensity": 6, "raman_active": true, "kinetic_energy": "O 98%", "motion": "stretches W–O antisymmetrically"}, {"frequency_cm-1": 636, "symmetry": "B1 (∥ c)", "relative_intensity": 19, "raman_active": true, "kinetic_energy": "O 95%", "motion": "stretches W–O antisymmetrically"}, {"frequency_cm-1": 672, "symmetry": "B2 (∥ b)", "relative_intensity": 0, "raman_active": true, "kinetic_energy": "O 94%", "motion": "stretches W–O antisymmetrically"}, {"frequency_cm-1": 673, "symmetry": "A", "relative_intensity": null, "raman_active": true, "kinetic_energy": "O 97%", "motion": "stretches W–O antisymmetrically"}, {"frequency_cm-1": 694, "symmetry": "B1 (∥ c)", "relative_intensity": 19, "raman_active": true, "kinetic_energy": "O 96%", "motion": "stretches W–O antisymmetrically"}, {"frequency_cm-1": 708, "symmetry": "B3 (∥ a)", "relative_intensity": 0, "raman_active": true, "kinetic_energy": "O 90%", "motion": "stretches W–O antisymmetrically"}, {"frequency_cm-1": 739, "symmetry": "B3 (∥ a)", "relative_intensity": 2, "raman_active": true, "kinetic_energy": "O 95%", "motion": "stretches W–O"}, {"frequency_cm-1": 820, "symmetry": "B1 (∥ c)", "relative_intensity": 9, "raman_active": true, "kinetic_energy": "O 99%", "motion": "stretches W–O symmetrically"}, {"frequency_cm-1": 824, "symmetry": "A", "relative_intensity": null, "raman_active": true, "kinetic_energy": "O 100%", "motion": "stretches W–O symmetrically"}, {"frequency_cm-1": 828, "symmetry": "B2 (∥ b)", "relative_intensity": 1, "raman_active": true, "kinetic_energy": "O 99%", "motion": "stretches W–O symmetrically"}, {"frequency_cm-1": 834, "symmetry": "B3 (∥ a)", "relative_intensity": 2, "raman_active": true, "kinetic_energy": "O 98%", "motion": "stretches W–O"}]}, "ground_state": {"method": "r²SCAN", "program": "dft", "energy_above_hull_meV_per_atom": 8, "magnetic_order": "antiferromagnetic", "kind_of_order_is_decided_in_this_method": false}, "notes_on_the_results": {"notes": ["The field's k-mesh was a little too coarse. So HSE06's response is corrected by half of the change that PBEsol+U shows from that mesh to a converged one, since HSE06's electronic permittivity changed by about that share in our tests. Uncorrected, the mean electronic permittivity is 4.13. In our tests HSE06's electronic permittivity was 5% below the measured one in MnO, and 7 to 25% below PBEsol+U's in four oxides.", "The second strongest line, at 423 cm⁻¹, is 86% as strong as the strongest, so a small error could make them change places.", "The Born charges, as means over directions and each element's atoms, are 4.18 for Gd, 6.98 for W and −2.56 for O.", "The remaining notes are on the crystal's structure and ground state.", "The crystal lies 8 meV per atom above another structure of this formula, one built by analogy with a form of Sm₂WO₆, in space group P2/c.", "The magnetic order is undecided, since the lowest states are too close to rank with confidence."]}, "run_times": {"this_property": ["r²SCAN finite-difference Γ-point phonons with their ground state (36 atoms, 24 k-points, spin-polarised): 96 min on 16 vCPUs (Intel Xeon).", "r²SCAN single point with Berry-phase polarisation, 55 runs (36 atoms, 45 k-points, spin-polarised): 3.0 to 11 min each on 16 vCPUs, summing to 5.6 h.", "HSE06 single point (36 atoms, 8 k-points, spin-polarised): 3.8 min on 16 vCPUs (AMD EPYC).", "HSE06 DFPT permittivity and Born charges with their ground state (36 atoms, 8 k-points, spin-polarised): 24 min on 32 vCPUs (AMD EPYC).", "PBEsol+U single point (36 atoms, 24 k-points, spin-polarised): 3.3 min on 4 vCPUs (AMD EPYC).", "PBEsol+U single point (36 atoms, 90 k-points, spin-polarised): 3.8 min on 16 vCPUs (Intel Xeon).", "PBEsol+U single point with band energies, 3 runs (36 atoms, 90 k-points, spin-polarised): from 3.2 min (bands at 10 k-points) to 5.3 min (bands at 75 k-points) on 16 vCPUs, summing to 13 min.", "PBEsol+U DFPT permittivity and Born charges with their ground state, 2 runs (36 atoms, spin-polarised): 5.5 min (8 k-points) and 21 min (24 k-points, 96-point k-mesh for the field's response in a reduced basis) on 16 vCPUs (Intel Xeon).", "Together these used 141 vCPU-hours."]}}